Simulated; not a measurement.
{"material": "amorphous SiO₂/largely crystalline HfO₂ with an oxide layer of 75% Sn and 25% Lu", "family": "dipole layers between amorphous silica and largely crystalline hafnia", "design": {"dopant": "Lu", "codopant": "Sn", "share": 75}, "added_cations_1e14_per_cm2": {"Lu": 1.81, "Sn": 5.44}, "method": "Learned potentials made this structure. NEP89 quenched the two films, and PET-MAD relaxed them, and then, with every mass set to 25 u, melted the middle of the stack at 5000 K, held it at 3200 K for 4.5 ps, cooled it to 1400 K in 9 ps and then to 100 K, and relaxed it. r²SCAN at 500 eV (PAW, Γ point, dipole correction) then relaxed it for up to 12 steps, towards 0.12 eV/Å. Atoms tagged 0 stayed where the potentials put them, and those tagged 2 moved as one body. The undoped stacks' and crystalline oxides' values were calculated beforehand in the DFT code, with the same PAW files. A threshold shift is the vacuum step of a blank, which is the same stack with a layer of HfO₂, less this stack's.", "check_against_measurements": "This method missed its check: for six elements, differences between mean shifts were 0.32 V off, where 0.25 was allowed and predicting no change gives 0.44. That supports a large change's direction, and not its size. The other quantities are unchecked. No measured shift was compared for Lu. No measured shift was compared for Sn.", "limits": "There is no silicon channel, gate metal or fixed charge, and the layer was put at the interface by hand. The potentials have no explicit long-range electrostatics. PET-MAD's energies favour large dipoles more than r²SCAN's do, so it probably exaggerates differences between layers. The slab's free faces can set its gap. The melt's height is fixed by an assumed volume for each oxide, which the added thickness mostly repeats.", "note": "This is one small glass. Its step scatters from glass to glass by 0.6 to 1.2 V, depending on the layer, so only the mean of many is a prediction. A state's shares are as the DFT code divides it among the atoms, and another division would give other shares.", "zero_of_the_shifts": "The blank only adds HfO₂ to HfO₂, which should shift nothing, yet its vacuum step lies 0.26 ± 0.05 V from that of the stack with no layer, for an unknown cause. So the zero of these shifts is unsure by about that much, and those from the blank were mostly more negative than the measured ones. This layer's mean shift is negative from the blank and positive from the stack with no layer, so the calculation doesn't show which way it moves a threshold.", "threshold_shift_of_all_cells_V": {"mean": -0.09, "standard_error": 0.071, "cells": 122, "mean_from_the_stack_with_no_layer": 0.162}, "r2SCAN": {"vacuum_step_hafnia_less_silica_eV": -0.826, "slab_gap_eV": 3.299, "highest_filled_state_shares": {"O": 0.95, "Si": 0.0, "Hf": 0.05, "Sn": 0.0, "Lu": 0.0}, "lowest_empty_state_shares": {"O": 0.6, "Si": 0.05, "Hf": 0.04, "Sn": 0.3, "Lu": 0.02}, "threshold_shift_V": -0.818, "largest_force_left_eV_per_angstrom": 0.173, "dopants": {"Lu": {"effective_coordination_number": 4.79, "oxygen_bond_angstrom": 2.18, "share_of_its_oxygens_on_Si": 0.64, "share_of_its_oxygens_on_Hf": 0.09}, "Sn": {"effective_coordination_number": 4.77, "oxygen_bond_angstrom": 2.008, "share_of_its_oxygens_on_Si": 0.33, "share_of_its_oxygens_on_Hf": 0.56}}, "Si_O_Si_bridges": 39, "oxygens_on_one_Si": 18, "O_O_bonds": 0}, "structure_from_the_learned_potentials": {"cell_angstrom": [10.5, 10.5, 29.0], "elements": "O O O O O O Si Si Si O O O Si O Si Si Si Si O O O O O Si O O O Si O O Si O O O Si O O O Si O O Si O O O O O Si Si O Si O O O O O Si O O Si O Si O Si Si Si O O Si O O O O Hf Hf O Hf Hf O O Hf O O O Hf O O O O O O O Hf O Hf O O O O O Hf Hf O O O Hf Hf Hf O Hf O Hf O O O Hf O Hf O O O O O Hf O O O O O Hf O O Hf O Hf O O O Hf O O Hf Hf O O Sn O O O Sn O O O Sn O O Sn O O O Lu O Sn Sn O O Lu", "tags": "11001100000011010001100001110101101101101100000100001011100001010101011112222112122221212122212121222122211211112112121221211112221211111111221211111111111111111111111", "positions_angstrom": [[0.996, 6.46, 11.52], [3.391, 5.586, 10.614], [2.245, 6.961, 5.827], [9.739, 0.756, 5.04], [0.953, 1.382, 11.013], [7.313, 10.008, 9.827], [4.377, 3.445, 6.608], [8.325, 4.834, 6.388], [2.793, 5.748, 6.755], [3.972, 4.904, 5.976], [1.731, 2.239, 8.678], [9.006, 8.667, 5.368], [5.768, 2.9, 16.253], [3.794, 3.985, 18.106], [6.05, 4.673, 8.616], [8.06, 0.191, 11.118], [5.438, 9.182, 6.444], [8.047, 7.608, 6.165], [8.058, 1.578, 6.811], [3.388, 2.329, 10.753], [3.969, 8.094, 10.221], [2.16, 9.079, 7.577], [0.265, 2.458, 6.617], [9.608, 6.411, 8.399], [4.755, 3.789, 8.168], [6.865, 4.0, 9.904], [7.49, 8.405, 15.377], [0.602, 10.318, 11.022], [3.973, 8.956, 5.769], [5.748, 2.348, 11.723], [6.451, 1.424, 6.689], [7.871, 3.958, 12.28], [9.91, 7.112, 17.089], [10.213, 9.863, 7.247], [2.054, 5.264, 11.49], [1.381, 3.945, 10.812], [1.187, 9.284, 5.17], [5.606, 6.094, 9.339], [4.5, 1.37, 11.398], [9.506, 5.06, 7.501], [9.155, 6.049, 9.876], [1.884, 5.251, 14.522], [5.422, 9.258, 8.088], [1.712, 4.614, 7.227], [3.032, 2.526, 6.494], [6.487, 8.022, 6.038], [5.645, 2.652, 5.976], [4.023, 6.639, 9.545], [9.346, 2.083, 5.951], [3.34, 6.514, 8.068], [2.411, 8.58, 6.042], [6.914, 4.845, 7.235], [7.321, 10.369, 12.513], [8.411, 7.38, 7.774], [0.787, 9.631, 9.604], [9.54, 10.121, 11.341], [1.855, 2.495, 10.283], [0.404, 7.352, 8.171], [8.251, 6.157, 5.452], [1.647, 2.975, 7.249], [6.047, 0.08, 5.885], [6.236, 8.468, 16.42], [5.942, 1.275, 8.222], [7.143, 2.983, 11.203], [10.173, 9.781, 5.626], [5.912, 10.402, 9.103], [8.738, 3.546, 5.467], [4.861, 0.192, 10.3], [0.667, 8.96, 8.191], [8.115, 1.777, 10.776], [1.493, 9.463, 12.05], [3.974, 0.41, 12.586], [0.075, 4.239, 18.114], [2.016, 4.442, 22.428], [9.013, 4.436, 22.434], [0.264, 0.3, 22.136], [0.269, 7.025, 23.529], [7.205, 8.092, 19.737], [5.293, 9.439, 20.168], [7.267, 5.551, 22.149], [0.115, 3.143, 19.768], [7.267, 0.302, 22.143], [5.518, 5.881, 23.96], [0.248, 3.022, 21.945], [3.765, 1.772, 23.529], [1.597, 8.721, 15.729], [2.014, 0.632, 23.946], [7.36, 9.917, 18.817], [5.513, 3.07, 23.913], [1.724, 1.283, 16.956], [2.024, 8.325, 23.892], [3.783, 8.274, 21.94], [0.26, 1.773, 23.528], [5.437, 4.332, 20.128], [3.774, 7.027, 23.528], [5.527, 6.886, 19.898], [9.02, 8.322, 23.906], [8.909, 6.943, 19.509], [2.02, 5.885, 23.952], [2.008, 3.072, 23.895], [5.519, 9.687, 22.424], [10.129, 8.783, 16.123], [9.016, 0.627, 23.954], [3.769, 0.302, 22.134], [5.524, 8.323, 23.904], [7.24, 3.159, 19.738], [5.515, 0.344, 18.628], [5.519, 4.436, 22.436], [4.932, 7.806, 15.609], [3.906, 2.956, 19.874], [2.031, 3.719, 20.275], [5.395, 5.499, 18.284], [5.511, 0.627, 23.951], [1.893, 6.931, 19.919], [2.114, 9.49, 20.315], [7.263, 1.773, 23.536], [8.717, 2.03, 19.103], [9.015, 9.686, 22.426], [2.921, 7.744, 13.167], [9.022, 5.88, 23.958], [3.773, 3.023, 21.947], [3.376, 9.171, 18.057], [3.771, 5.549, 22.144], [0.644, 7.769, 12.992], [0.407, 9.234, 18.286], [5.749, 1.778, 20.115], [3.8, 6.709, 18.023], [9.007, 3.07, 23.911], [7.261, 3.02, 21.95], [2.017, 9.691, 22.42], [9.19, 9.402, 20.346], [0.266, 5.548, 22.143], [3.639, 7.941, 19.815], [0.525, 1.202, 19.397], [9.258, 0.172, 18.673], [8.975, 4.164, 20.417], [3.598, 1.254, 18.86], [8.804, 4.947, 15.638], [2.632, 2.951, 16.692], [6.21, 2.251, 17.69], [0.263, 8.273, 21.943], [7.272, 7.027, 23.535], [0.189, 7.904, 19.863], [7.273, 8.271, 21.945], [0.672, 6.266, 14.289], [9.083, 5.424, 17.57], [6.48, 5.747, 13.403], [9.779, 8.883, 14.117], [1.622, 3.866, 15.267], [3.898, 9.011, 12.002], [7.373, 4.787, 18.413], [8.796, 7.356, 12.38], [6.6, 7.444, 17.667], [3.1, 7.792, 16.519], [6.771, 2.595, 14.987], [4.28, 2.386, 15.853], [1.972, 0.083, 18.551], [5.791, 4.587, 16.272], [9.221, 10.396, 16.746], [5.661, 8.158, 12.739], [7.719, 5.95, 11.31], [2.644, 4.976, 13.038], [7.374, 4.392, 14.489], [7.733, 8.661, 13.432], [5.724, 9.924, 16.828], [3.048, 6.033, 15.385], [4.594, 6.559, 13.873]]}, "structure_after_r2SCAN": {"cell_angstrom": [10.5, 10.5, 29.0], "elements": "O O O O O O Si Si Si O O O Si O Si Si Si Si O O O O O Si O O O Si O O Si O O O Si O O O Si O O Si O O O O O Si Si O Si O O O O O Si O O Si O Si O Si Si Si O O Si O O O O Hf Hf O Hf Hf O O Hf O O O Hf O O O O O O O Hf O Hf O O O O O Hf Hf O O O Hf Hf Hf O Hf O Hf O O O Hf O Hf O O O O O Hf O O O O O Hf O O Hf O Hf O O O Hf O O Hf Hf O O Sn O O O Sn O O O Sn O O Sn O O O Lu O Sn Sn O O Lu", "tags": "11001100000011010001100001110101101101101100000100001011100001010101011112222112122221212122212121222122211211112112121221211112221211111111221211111111111111111111111", "positions_angstrom": [[0.955, 6.617, 11.458], [3.313, 5.59, 10.596], [2.245, 6.961, 5.827], [9.739, 0.756, 5.04], [0.849, 1.417, 10.99], [7.244, 9.979, 9.811], [4.377, 3.445, 6.608], [8.325, 4.834, 6.388], [2.793, 5.748, 6.755], [3.972, 4.904, 5.976], [1.731, 2.239, 8.678], [9.006, 8.667, 5.368], [5.342, 2.889, 15.922], [3.202, 3.861, 17.703], [6.05, 4.673, 8.616], [7.982, 0.166, 11.095], [5.438, 9.182, 6.444], [8.047, 7.608, 6.165], [8.058, 1.578, 6.811], [3.276, 2.38, 10.826], [3.885, 8.096, 10.24], [2.16, 9.079, 7.577], [0.265, 2.458, 6.617], [9.608, 6.411, 8.399], [4.755, 3.789, 8.168], [6.85, 3.93, 9.845], [7.102, 8.346, 15.217], [0.519, 10.347, 11.007], [3.973, 8.956, 5.769], [5.674, 2.348, 11.672], [6.451, 1.424, 6.689], [7.832, 3.897, 12.235], [9.452, 7.133, 17.11], [10.213, 9.863, 7.247], [1.889, 5.328, 11.369], [1.236, 4.015, 10.656], [1.187, 9.284, 5.17], [5.588, 6.073, 9.387], [4.404, 1.374, 11.376], [9.506, 5.06, 7.501], [9.119, 6.006, 9.85], [1.489, 5.05, 14.313], [5.422, 9.258, 8.088], [1.712, 4.614, 7.227], [3.032, 2.526, 6.494], [6.487, 8.022, 6.038], [5.645, 2.652, 5.976], [3.977, 6.648, 9.56], [9.346, 2.083, 5.951], [3.34, 6.514, 8.068], [2.411, 8.58, 6.042], [6.914, 4.845, 7.235], [7.142, 10.415, 12.44], [8.411, 7.38, 7.774], [0.757, 9.65, 9.6], [9.467, 10.122, 11.334], [1.768, 2.533, 10.276], [0.404, 7.352, 8.171], [8.251, 6.157, 5.452], [1.647, 2.975, 7.249], [6.047, 0.08, 5.885], [5.755, 8.412, 16.161], [5.942, 1.275, 8.222], [7.088, 2.928, 11.158], [10.173, 9.781, 5.626], [5.855, 10.414, 9.104], [8.738, 3.546, 5.467], [4.755, 0.254, 10.229], [0.667, 8.96, 8.191], [8.065, 1.745, 10.72], [1.417, 9.504, 12.054], [3.882, 0.398, 12.548], [-0.66, 4.222, 17.797], [1.342, 4.377, 22.056], [8.339, 4.371, 22.063], [-0.41, 0.236, 21.765], [-0.405, 6.961, 23.158], [6.517, 8.049, 19.419], [4.628, 9.386, 19.785], [6.593, 5.486, 21.778], [-0.545, 3.114, 19.407], [6.593, 0.237, 21.772], [4.844, 5.817, 23.589], [-0.426, 2.958, 21.574], [3.091, 1.708, 23.158], [0.986, 8.395, 15.247], [1.34, 0.568, 23.575], [6.727, 9.913, 18.526], [4.839, 3.005, 23.542], [1.274, 0.947, 16.373], [1.35, 8.261, 23.521], [3.109, 8.21, 21.569], [-0.414, 1.709, 23.157], [4.74, 4.264, 19.777], [3.1, 6.963, 23.157], [4.866, 6.827, 19.56], [8.346, 8.258, 23.535], [8.195, 6.824, 19.257], [1.346, 5.821, 23.581], [1.333, 3.007, 23.524], [4.845, 9.622, 22.053], [9.493, 8.719, 15.906], [8.342, 0.563, 23.582], [3.094, 0.237, 21.763], [4.85, 8.259, 23.532], [6.575, 3.092, 19.391], [4.912, 0.298, 18.267], [4.845, 4.372, 22.065], [4.493, 7.643, 15.414], [3.23, 2.893, 19.51], [1.374, 3.687, 19.902], [4.711, 5.388, 17.938], [4.836, 0.562, 23.58], [1.226, 6.902, 19.583], [1.502, 9.476, 19.917], [6.589, 1.709, 23.165], [8.089, 1.95, 18.88], [8.341, 9.622, 22.056], [2.71, 7.731, 13.236], [8.348, 5.815, 23.586], [3.099, 2.958, 21.576], [2.772, 9.09, 17.652], [3.097, 5.485, 21.773], [0.546, 7.789, 13.107], [-0.184, 9.237, 17.899], [5.044, 1.714, 19.761], [3.147, 6.635, 17.726], [8.332, 3.006, 23.54], [6.587, 2.956, 21.58], [1.343, 9.627, 22.049], [8.583, 9.328, 19.95], [-0.409, 5.483, 21.772], [2.986, 7.876, 19.464], [-0.044, 1.228, 18.875], [8.643, 0.149, 18.344], [8.292, 4.128, 20.049], [2.961, 1.281, 18.316], [8.198, 5.312, 15.456], [2.261, 2.608, 16.292], [5.688, 2.228, 17.387], [-0.411, 8.208, 21.572], [6.597, 6.963, 23.164], [-0.485, 7.826, 19.424], [6.599, 8.207, 21.574], [0.26, 6.01, 13.985], [8.399, 5.512, 17.458], [6.094, 5.557, 13.04], [9.376, 8.75, 13.897], [1.224, 3.617, 14.95], [3.648, 9.002, 12.032], [6.679, 4.719, 18.09], [8.242, 7.482, 12.042], [6.103, 7.412, 17.414], [2.59, 7.696, 16.148], [6.518, 2.624, 14.806], [3.941, 2.241, 15.411], [1.378, 0.017, 18.142], [5.184, 4.559, 15.914], [8.588, 10.361, 16.418], [5.335, 8.127, 12.77], [7.491, 5.906, 11.111], [2.416, 4.908, 12.9], [7.131, 4.363, 14.191], [7.29, 8.631, 13.257], [5.183, 9.87, 16.467], [2.582, 5.86, 15.224], [4.256, 6.28, 13.746]]}, "run_times": ["melt and quench of 2 cells with the learned potential PET-MAD, 64 runs (167 atoms): 2,305 to 6,877 s each on 4 vCPUs (AMD EPYC, Intel Xeon).", "r²SCAN relaxation, 128 runs (167 atoms): 154 to 1,148 s each on 16 vCPUs (AMD EPYC, Intel Xeon).", "HSE06 single point, 4 runs (167 atoms): 559 to 958 s each on 16 vCPUs (AMD EPYC, Intel Xeon)."]}